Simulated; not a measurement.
{"formula": "Sn2VF6", "space_group": "C2/m", "property": "band gap and magnetic moments under pressure", "method": {"name": "r²SCAN+U+rVV10 (U = 1 eV on V), from cells of slightly less and more volume with the shape and atoms relaxed, at 0 K", "program": "dft", "known_error": "In our tests of r²SCAN on nine mostly stiff crystals without moments, the gap's dE/d ln V was on average 1.0 eV from the measured one and its dE/dP 7 meV per GPa, though a soft crystal's error per GPa can be many times that, and those tests say nothing of a magnet's slopes."}, "notes": ["Its molecules, chains or layers are only weakly bound to one another, so the modulus, and any slope per GPa, is rough.", "The slopes leave out spin–orbit coupling, which can change them.", "The remaining notes are on the crystal's structure and ground state.", "In our tests on five chlorides and bromides, the gap in r²SCAN with a U was up to 1.5 eV too narrow. We have tested no fluoride, whose gap may be several eV too narrow.", "r²SCAN+U+rVV10 can choose the wrong magnetic order, or give one to a crystal that really has none."], "caution": "Some of these results are doubtful; see the notes after them.", "values": {"gap_slope_with_pressure_meV_per_GPa": -80.2, "gap_slope_with_log_volume_eV": 2.03, "least_direct_gap_slope_with_log_volume_eV": null, "log_moment_slope_with_log_volume": 0.02, "hydrostatic_bulk_modulus_GPa": 25.3}, "structure": {"cell": {"a": 9.569, "b": 3.455, "c": 8.131, "beta": 102.05}, "sites": [["Sn", "4i", 0.2104, 0, 0.6936], ["V", "2a", 0, 0, 0], ["F", "4i", 0.1334, 0, 0.2354], ["F", "4i", 0.3514, 0, 0.5163], ["F", "4i", 0.3787, 0, 0.0309]], "relaxed_in": "r²SCAN+U+rVV10 (U = 1 eV on V)", "starting_structure": "a calculated one from the Alexandria database"}, "ground_state": {"method": "r²SCAN+U+rVV10", "program": "dft", "energy_above_hull_meV_per_atom": 105, "band_gap_eV": 1.42, "band_gap_with_spin_orbit_eV": 1.4, "magnetic_order": "antiferromagnetic", "kind_of_order_is_decided_in_this_method": false}, "notes_on_the_results": {"notes": ["With 2% less and more volume (steps of 0.02 in ln V), and the shape and atoms relaxed, in the same magnetic order, the pressure changes by +0.53 and −0.49 GPa, which is a bulk modulus of 25.3 GPa. Each 1% of volume changes a by 0.83%, b by 0.16% and c by −0.06%, and the angles too.", "The r²SCAN+U+rVV10 gap changes by −45 meV when squeezed and by +37 meV when stretched, so dE/d ln V is 2.03 eV and dE/dP is −80.2 meV per GPa.", "The least direct gap changes by −50 meV when squeezed and by +36 meV when stretched. Those make no single slope. The squeezed side alone gives a dE/d ln V of 2.50 eV and the stretched side 1.78, and neither counts as a result.", "The integral of the spin density's size, which is 0.34 μB per atom, changes by −0.04% when squeezed and by +0.04% when stretched, so d ln m/d ln V is 0.02.", "The remaining notes are on the crystal's structure and ground state.", "The magnetic order is undecided, since the lowest states are too close to rank with confidence.", "The gap depends on the order: in r²SCAN+U+rVV10 and on the same k-points, another state, with a net moment of 3.0 μB per formula unit, has a gap that is 0.12 eV narrower."]}, "run_times": {"this_property": ["r²SCAN+U+rVV10 relaxation in a fixed cell, 9 runs (18 atoms, 140 k-points, spin-polarised): from 23 s (1 step) to 73 s (6 steps) on 16 vCPUs, summing to 6.3 min.", "r²SCAN+U+rVV10 single point with band energies, 3 runs (18 atoms, 140 k-points, bands at 44 k-points, spin-polarised): 16 to 26 s each on 16 vCPUs, summing to 66 s.", "Together these used 2.0 vCPU-hours."]}}